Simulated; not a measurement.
{"formula": "Ti5RhGa2", "space_group": "I4/mmm", "property": "electric field gradients and quadrupole couplings", "method": {"name": "r²SCAN", "program": "dft", "known_error": "In our tests on 74 crystals, none a known magnet or with a U, 83 quadrupole couplings lay typically 10% from the measured ones, but small ones can be far off, and in four salts with nearly degenerate d orbitals Fe's Mössbauer splittings were mostly 1.6 to 3 times too large."}, "notes": ["The gradients are for atoms at rest. Vzz is the tensor's principal value of largest size. A coupling is the size of eQVzz/h, for the isotope's tabulated quadrupole moment Q (Stone, IAEA, INDC(NDS)-0833, 2021). A site's number counts its element's sites in the structure's order.", "The gradients are those of the magnetic state, whose order, uneven filling of the orbitals or slight distortion can give a site a gradient or an asymmetry that the structure's symmetry forbids. Where it makes a site's atoms differ, the largest is given. An NQR line leaves out the hyperfine field of that order, which would split it."], "caution": "Some of these results are doubtful; see the notes after them.", "values": {"sites": {"Ti1": {"Vzz_1e21_V_per_m2": 0.6, "asymmetry": 0.06, "isotope": "49Ti", "quadrupole_coupling_size_MHz": 3.6, "highest_NQR_line_MHz": 0.771}, "Ti2": {"Vzz_1e21_V_per_m2": 1.26, "asymmetry": 0.77, "isotope": "49Ti", "quadrupole_coupling_size_MHz": 7.52, "highest_NQR_line_MHz": 1.51}, "Rh": {"Vzz_1e21_V_per_m2": 8.93, "asymmetry": 0.04}, "Ga": {"Vzz_1e21_V_per_m2": -2.06, "asymmetry": 0.08, "Vzz_axis": "along c (towards a neighbouring Ti)", "isotope": "69Ga", "quadrupole_coupling_size_MHz": 8.52, "highest_NQR_line_MHz": 4.27}}}, "structure": {"cell": {"a": 4.546, "c": 12.042}, "sites": [["Ti", "2a", 0, 0, 0], ["Ti", "8g", 0, 0.5, 0.1219], ["Rh", "2b", 0, 0, 0.5], ["Ga", "4e", 0, 0, 0.2462]], "relaxed_in": "r²SCAN", "starting_structure": "a calculated one from the Alexandria database"}, "ground_state": {"method": "r²SCAN", "program": "dft", "energy_above_hull_meV_per_atom": 126, "magnetic_order": "antiferromagnetic"}, "notes_on_the_results": {"notes": ["By Löwdin's projections, Ga's p orbital along the axis of Vzz holds 0.98 electrons, and the two across it 0.87 each on average. These counts move charge from anions to cations, so they compare only between sites with like neighbours, and to about 0.03 electron. In our tests an imbalance of under 0.2 electron followed the gradient poorly.", "At Ti1, Ti2 and Rh, a coarser mesh of k-points may change the gradient by up to a quarter, or by 0.04 × 10²¹ V/m² where it is small.", "The remaining notes are on the crystal's structure and ground state.", "Only some starts reach its moments, and DFT often gives such a metal moments that the real one lacks, so this one's may not be real."]}, "run_times": {"this_property": ["r²SCAN single point with electric field gradients, 2 runs (16 atoms, spin-polarised): 69 s (392 k-points) and 70 s (800 k-points) on 16 vCPUs.", "r²SCAN single point (16 atoms, 400 k-points, spin-polarised): 51 s on 16 vCPUs (AMD EPYC).", "Together these used 51 vCPU-minutes."]}}